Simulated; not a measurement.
{"fragment": "CH3CH2CH2", "formula": "C3H7", "face": "TaSi₂(10-12)", "about": "Part of a network of reactions for the thermal atomic layer deposition of TaSi2 on itself. The slab was cut from the crystal at rev-vdW-DF2's lattice (a = 4.800, c = 6.586 Å), and is 7.6 Å thick, with its lowest 52% of atoms held and Si outermost. In rev-vdW-DF2 it had the lowest surface energy of 24 endings of 6 low-index faces that aren't polar, each in its smallest cell, at chemical potentials midway between those of the film's equilibria with its two neighbouring solids. In rev-vdW-DF2's tests of this slab with Cl, CO and an adatom, a finer k-mesh than the energies' moved an energy of adsorption by up to 0.009 eV (0.6%), a wider cell (where the site was the same) by 0.01 eV (0.7%), and more held layers by 0.06 eV (3.8%), where the percentages are of those energies' mean size.", "method": "Plane-wave PAW DFT. rev-vdW-DF2 made the structures and vibrations, from starts that learned potentials proposed, and r²SCAN+rVV10, optB88-vdW and RPBE are single points on those structures. optB88-vdW is close kin to rev-vdW-DF2, so their agreement shows little, and RPBE has no dispersion, so it binds large fragments too weakly. A star marks what is adsorbed. Each fragment is alone in its cell on a clean face, where a film that grows is crowded and rough. Energies are electronic, with no zero-point energy unless they say so. The slab is Ta27Si60, with its lowest 45 atoms held, in a cell of 1.53 nm² by 25 Å, with a dipole correction. Its k-mesh is 2×2 shifted for structures and 3×3 shifted for energies, which are extrapolated from a Gaussian smearing of 0.2 eV. Each energy had a search for lower electronic states. rev-vdW-DF2's also tested for a magnet, and the other methods have spin only where it found one. Free molecules and solids were relaxed in rev-vdW-DF2 too, in cells and meshes of their own, and each method has one cutoff for them and the slab. Atoms count as bonded within 1.22 times the sum of their covalent radii plus 0.1 Å, and hollows of different stacking aren't told apart. Wavenumbers are with the slab held still, so by the reduced mass the stretch of a bond to one of its atoms is too low, by up to about half where that atom is much the lighter.", "search": "The learned potential PET-MAD relaxed 112 starts, which were made by docking it at random sites. It then tried 64 changes to the lowest. Another learned potential relaxed 144 more starts. DFT relaxed 5 of the proposed structures.", "known_errors": ["Against 9 binding energies of H, O and small molecules on Ru, Rh and Ir, derived from measurements, the mean absolute error was 0.33 eV (29% of the mean size) in rev-vdW-DF2, 0.49 (43%) in r²SCAN+rVV10, 0.33 (29%) in optB88-vdW and 0.29 (25%) in RPBE. In rev-vdW-DF2, all of them were too strong. RPBE's error is mostly that of NH₃ and two alkanes, which it binds too weakly or not at all. In rev-vdW-DF2, 7 differences between them of over 0.2 eV (0.61 on average) were 25% off, and 100% had the right sign. So rev-vdW-DF2 missed our pass mark (0.2 eV and 25%, with differences under 50% off and 85% right in sign). Trends between faces are barely tested. No measured case had a halogen, a precursor or a large ligand, or was on Mo or a compound.", "A random 75 early fragments were searched again, about three times as hard and from another seed. In rev-vdW-DF2 that found a state over 0.1 eV lower (3% of a mean formation energy) in 6 of them, by at most 0.8 eV. The larger ones among them had had about 50 to 65 starts on PET-MAD, where later ones have 112."], "formation_energy_eV": {"reaction": "3 CH4(g) → CH3CH2CH2* + 2.5 H2(g)", "rev-vdW-DF2": 1.17, "r²SCAN+rVV10": 1.25, "optB88-vdW": 1.17, "RPBE": 2.13, "range": "0.96 eV, 67% of their mean size (0.08 eV without RPBE)", "signs": "agree"}, "in_rev-vdW-DF2": {"bonded": "C to 1 Si and 1 Ta; H to 1 Ta", "bonds_to_the_slab_Å": {"C1–Si(s)": [1.93], "C1–Ta(s)": [2.69], "H3–Ta(s)": [2.12]}, "own_bonds_Å": {"C1–H3": 1.15, "C1–C4": 1.54, "C4–C7": 1.53}, "bader_charge_e": -0.66, "bader_charges_e": {"C1": -0.7, "C4": 0.06, "C7": 0.03}, "work_function_eV": {"clean": 4.94, "with_it": 4.53}, "d_band_centre_of_the_bonded_atoms_when_clean_eV": 0.62, "largest_move_of_a_slab_atom_Å": 0.12, "wavenumbers_cm-1": "46 54 123 205 226 264 295 569 620 762 873 968 1022 1038 1161 1199 1265 1313 1361 1408 1424 1446 1448 2468 2924 2935 2946 2961 3000 3012", "poses_and_their_eV_above_it_on_the_structures_mesh": [["C to 1 Si and 1 Ta; H to 1 Ta", 0.0], ["C to 1 Si", 0.05]], "structure_Å": "C1 0.00 0.00 1.46; H2 -0.65 0.78 1.90; H3 0.96 0.60 1.30; C4 0.36 -1.09 2.49; H5 0.89 -1.91 1.99; H6 -0.58 -1.52 2.89; C7 1.21 -0.54 3.63; H8 2.17 -0.14 3.25; H9 0.69 0.27 4.17; H10 1.45 -1.33 4.37; Ta(s) 1.41 0.50 -0.78; Si(s) -0.96 -0.73 -0.04"}, "run_times": ["a search for a fragment's poses with the learned potential PET-MAD (97 atoms): 474 s on 16 vCPUs (AMD EPYC).", "relaxations with a learned potential, and not DFT (97 atoms): 24 s on one shared H100.", "rev-vdW-DF2 relaxation of a slab, 6 runs (87 to 97 atoms): 36 to 360 s each on 16 vCPUs (AMD EPYC, Intel Xeon).", "rev-vdW-DF2 single point on a slab, with a search for lower electronic states, 3 runs (87 to 97 atoms): 24 to 376 s each on 16 vCPUs (AMD EPYC).", "r²SCAN+rVV10 single point on a slab, with a search for lower electronic states, 2 runs (87 to 97 atoms): 135 to 223 s each on 16 vCPUs (AMD EPYC).", "optB88-vdW single point on a slab, with a search for lower electronic states, 2 runs (87 to 97 atoms): 43 to 149 s each on 16 vCPUs (AMD EPYC).", "RPBE single point on a slab, with a search for lower electronic states, 2 runs (87 to 97 atoms): 48 to 115 s each on 16 vCPUs (AMD EPYC).", "rev-vdW-DF2 force constants of an adsorbate by finite differences in the DFT code, 2 runs (97 atoms): 635 to 781 s each on 16 vCPUs (AMD EPYC, Intel Xeon)."]}